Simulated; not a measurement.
{"material": "amorphous Si₂₁Te₄₉Se₃₀", "nominal_atomic_percent": {"Se": 30.0, "Si": 21.0, "Te": 49.0}, "how_its_cells_were_made": "A learned potential (a NEP) cooled 6 melts of about 100 atoms (starting temperature 1200 K) at 0.7 K/ps, under 0.3 GPa, and another, PET-MAD, annealed them. VASP, in r²SCAN+rVV10 without spin, then relaxed each glass's atoms and volume at 0 K. The melts were cooled under a load, which was chosen to bring six trial glasses near their measured densities. So fast a quench leaves more disorder than a real glass has, and the composition may really crystallise or unmix.", "cell": "Number 6 of 6. One cell's values scatter about the glass's.", "atoms_in_the_cell": {"Se": 30, "Si": 21, "Te": 49}, "structure": {"method": "A learned potential's quench, last relaxed in r²SCAN+rVV10 by our DFT code.", "cubic_cell_side_angstrom": 15.067, "positions_angstrom": {"Se": [[5.83, 14.5, 11.56], [1.96, 13.91, 11.05], [2.79, 4.86, 10.08], [12.56, 2.07, 13.47], [7.23, 10.26, 7.58], [3.71, 8.52, 7.59], [7.44, 8.48, 13.21], [0.62, 5.21, 12.99], [11.66, 11.16, 12.13], [10.33, 9.5, 5.7], [6.38, 6.95, 5.32], [8.76, 4.77, 14.81], [4.76, 12.38, 9.01], [0.31, 14.73, 7.79], [13.34, 14.87, 1.15], [10.67, 2.01, 1.76], [9.07, 1.93, 12.32], [6.8, 12.02, 14.54], [8.71, 6.75, 7.6], [8.24, 13.89, 8.66], [4.27, 6.44, 13.21], [5.91, 6.63, 1.49], [8.12, 3.97, 3.08], [11.44, 2.73, 9.88], [10.41, 9.16, 9.49], [8.0, 11.42, 11.11], [5.86, 6.95, 10.08], [3.66, 1.06, 8.92], [11.8, 14.42, 10.98], [4.56, 10.04, 11.93]], "Si": [[8.16, 12.29, 7.0], [11.23, 1.42, 11.73], [4.14, 7.02, 5.9], [6.69, 12.96, 10.09], [8.0, 5.76, 1.65], [8.67, 2.94, 1.13], [2.05, 9.26, 6.18], [4.04, 14.23, 10.15], [10.32, 11.76, 6.1], [6.7, 7.88, 3.25], [4.69, 5.38, 11.23], [1.75, 3.66, 11.72], [10.32, 6.88, 9.25], [9.38, 3.48, 10.64], [11.59, 0.79, 0.05], [9.14, 9.0, 7.59], [5.51, 7.97, 12.1], [11.87, 13.26, 12.97], [0.67, 4.23, 0.01], [6.66, 10.57, 12.76], [1.52, 0.53, 9.53]], "Te": [[6.0, 3.28, 11.66], [2.59, 7.86, 4.1], [8.63, 1.04, 4.64], [9.99, 14.05, 14.44], [10.78, 12.62, 3.76], [14.2, 9.12, 13.95], [2.78, 2.63, 2.84], [7.34, 3.25, 9.14], [1.01, 1.75, 14.78], [9.53, 2.77, 6.77], [13.41, 4.56, 0.96], [4.79, 3.76, 4.36], [0.45, 8.12, 10.89], [13.31, 3.31, 5.44], [11.38, 14.91, 7.28], [9.21, 7.61, 2.87], [10.62, 9.82, 14.09], [14.07, 13.38, 14.25], [12.56, 10.1, 1.0], [15.02, 12.28, 4.89], [10.99, 4.85, 5.71], [2.81, 11.11, 14.65], [13.76, 6.61, 2.72], [0.3, 10.44, 2.8], [3.81, 14.3, 14.96], [14.81, 8.58, 6.92], [15.0, 10.19, 9.16], [3.26, 2.26, 13.17], [2.43, 11.74, 5.95], [3.68, 4.67, 6.7], [13.01, 6.97, 11.2], [1.04, 1.35, 5.99], [6.34, 12.98, 5.34], [12.11, 12.29, 7.78], [12.53, 5.95, 8.58], [1.68, 12.64, 1.63], [7.44, 14.51, 2.13], [5.88, 10.21, 3.02], [6.85, 1.43, 0.29], [15.04, 5.4, 4.85], [12.04, 14.97, 4.61], [2.54, 5.11, 1.38], [8.0, 10.53, 1.16], [0.05, 2.37, 10.38], [9.6, 5.88, 11.47], [1.5, 8.73, 0.19], [4.69, 13.52, 2.32], [3.17, 0.08, 4.73], [5.99, 0.66, 5.73]]}}, "density": {"method": "The volume that VASP's r²SCAN+rVV10 gave after the learned potential's quench.", "known_error": "It was about 4% under the measured density in 32 chalcogenide glasses and films.", "g_per_cm3": 4.47}, "thermal_conductivity": {"method": "Calculated by the harmonic theory of Allen and Feldman, in r²SCAN+rVV10 without spin, by our plane-wave PAW DFT code. That relaxed the cell's atoms again at its volume, to 0.003 eV/Å, and found its force constants by perturbation theory, at 300 eV and Γ. They were interpolated to 4×4×4 wavevectors. The long-ranged forces of the Born charges are left out in this cell, where the filled and empty levels at that k-point, which may be a defect's, lie within 0.5 eV, and the levels there are smeared by 0.05 eV. A mode's diffusivity sums its couplings to the others by the heat flux, and we gave that sum's delta function a Gaussian's standard deviation of 0.35 meV, which is four spacings of the lower half of the modes. The modes have Bose–Einstein statistics, and the structure is frozen at every temperature. Anharmonicity, the long free paths of sound waves, any electrons' heat and a film's interfaces are left out.", "known_error": "It usually reads low, and it failed its check on changes. For about 35 chalcogenide glasses and films at room temperature, it gave a median of about 0.75 of the measured value, and 0.6 to 1.15 for eight in ten. Most bulk selenides read about 0.7, as did Ge₂Sb₂Te₅, the best-measured film, while one laboratory's films and two Te-rich glasses mostly read high. It followed the changes among bulk Ge–Ga–Se glasses, but among like tellurides it did worse than assuming none. Other temperatures are unchecked, and many such glasses soften or crystallise below 600 K.", "at_300_k_w_per_m_k": 0.112, "along_x_y_and_z_at_300_k_w_per_m_k": [0.101, 0.135, 0.101], "by_temperature_w_per_m_k": {"100 K": 0.103, "150 K": 0.108, "200 K": 0.11, "250 K": 0.111, "300 K": 0.112, "400 K": 0.113, "500 K": 0.113, "600 K": 0.114}}, "run_times": ["r²SCAN+rVV10 relaxation, perturbation theory and Allen–Feldman sums in our DFT code (100 atoms): 3,216 s on 16 vCPUs (AMD EPYC)."]}